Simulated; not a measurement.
{"formula": "MgPtTeO6", "space_group": "P-31c", "property": "band gap under pressure", "method": {"name": "r²SCAN, from cells of slightly less and more volume with the shape and atoms relaxed, at 0 K", "program": "dft", "known_error": "In our tests of r²SCAN on nine mostly stiff crystals without moments, the gap's dE/d ln V was on average 1.0 eV from the measured one and its dE/dP 7 meV per GPa, though a soft crystal's error per GPa can be many times that."}, "notes": ["The slopes leave out spin–orbit coupling, which can change them.", "The remaining notes are on the crystal's structure and ground state.", "In our tests on compounds of Rh, Ir, Pd, Pt or Au with oxygen or a halogen, the gap in r²SCAN was typically 30 to 50% narrower than HSE06's, which may itself be too wide."], "values": {"gap_slope_with_pressure_meV_per_GPa": 11.0, "gap_slope_with_log_volume_eV": -1.34, "least_direct_gap_slope_with_log_volume_eV": -1.38, "hydrostatic_bulk_modulus_GPa": 123}, "structure": {"cell": {"a": 5.127, "c": 8.96}, "sites": [["Mg", "2b", 0, 0, 0], ["Pt", "2c", "1/3", "2/3", 0.25], ["Te", "2d", "2/3", "1/3", 0.25], ["O", "12i", 0.0099, 0.354, 0.6326]], "relaxed_in": "r²SCAN", "starting_structure": "a calculated one from the Alexandria database"}, "ground_state": {"method": "r²SCAN", "program": "dft", "energy_above_hull_meV_per_atom": 0, "band_gap_eV": 2.65, "band_gap_with_spin_orbit_eV": 2.66, "magnetic_order": "none"}, "notes_on_the_results": {"notes": ["With 2% less and more volume (steps of 0.02 in ln V), and the shape and atoms relaxed, the pressure changes by +2.58 and −2.33 GPa, which is a bulk modulus of 123 GPa. Each 1% of volume changes a by 0.17% and c by 0.66%.", "The r²SCAN gap changes by +27 meV when squeezed and by −26 meV when stretched, so dE/d ln V is −1.34 eV and dE/dP is 11.0 meV per GPa.", "The least direct gap changes by +28 meV when squeezed and by −27 meV when stretched, so its dE/d ln V is −1.38 eV and its dE/dP is 11.3 meV per GPa."]}, "run_times": {"this_property": ["r²SCAN relaxation in a fixed cell, 5 runs (18 atoms, 320 k-points): from 10 s (1 step) to 17 s (4 steps) on 16 vCPUs (AMD EPYC), summing to 66 s.", "r²SCAN single point with band energies, 3 runs (18 atoms, 48 k-points, bands at 29 k-points): 12 to 13 s each on 4 vCPUs (AMD EPYC), summing to 37 s.", "Together these used 20 vCPU-minutes."]}}